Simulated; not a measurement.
{"formula": "ScTaGe", "space_group": "P4/nmm", "property": "plasma frequency and Fermi velocity", "method": {"name": "r²SCAN", "program": "The DFT code and BoltzTraP2 26.3.1", "known_error": "In our tests on 28 metals, its plasma frequencies missed the measured ones by 13% in the median and were mostly too high, most of all in the magnets Fe and FeSn, at 1.7 and 2.6 times the measured."}, "notes": ["BoltzTraP2 interpolated the bands from 440 irreducible k-points. The sums over the Fermi surface are at 300 K, without spin–orbit coupling. The plasma frequency is Drude's, unscreened. All electrons are taken to have one mean free path λ, which isn't calculated. Correlations that make electrons heavier are left out.", "These are the figures of the magnetic order that is given, and can change much with that order.", "The remaining notes are on the crystal's structure and ground state.", "r²SCAN can give a metal moments that are too large, or that the real one lacks, and can choose the wrong order."], "values": {"plasma_frequency_eV": 3.67, "rms_fermi_velocity_1e5_m_per_s": 4.74, "resistivity_times_mean_free_path_1e-16_ohm_m2": 18.7, "lowest_plasma_frequency_eV": 2.5, "highest_plasma_frequency_eV": 4.13, "resistivity_times_mean_free_path_along_best_axis_1e-16_ohm_m2": 15.5, "resistivity_times_mean_free_path_along_worst_axis_1e-16_ohm_m2": 31.6, "spin_polarisation_of_current_percent": 20}, "structure": {"origin_choice": 2, "cell": {"a": 3.913, "c": 7.422}, "sites": [["Sc", "2c", 0.25, 0.25, 0.3514], ["Ta", "2a", 0.75, 0.25, 0], ["Ge", "2c", 0.25, 0.25, 0.7367]], "relaxed_in": "r²SCAN", "starting_structure": "a calculated one from the Open Quantum Materials Database"}, "ground_state": {"method": "r²SCAN", "program": "dft", "energy_above_hull_meV_per_atom": 0, "magnetic_order": "ferromagnetic"}, "notes_on_the_results": {"notes": ["The plasma frequency is 4.13 eV in the ab plane and 2.50 along c, with a root mean square of 3.67.", "The resistivity times λ is 15.5 × 10⁻¹⁶ Ω m² in the ab plane and 31.6 along c, with a harmonic mean of 18.7.", "The mean plasma frequency is 2.83 eV for the majority spin and 2.33 eV for the minority spin, which add in squares. In these sums the two spins have 0.27 and 0.16 states per eV and atom, with root-mean-square velocities of 4.60 and 4.98 × 10⁵ m/s. With one relaxation time, the current's spin polarisation is 20%, in favour of the majority spin."]}, "run_times": {"this_property": ["r²SCAN single point with band energies (6 atoms, 784 k-points, bands at 75 k-points, spin-polarised): 22 s on 4 vCPUs (AMD EPYC).", "r²SCAN single point with band energies, 4 runs (6 atoms, 784 k-points, spin-polarised): from 12 s (bands at 175 k-points) to 17 s (bands at 320 k-points) on 16 vCPUs (AMD EPYC), summing to 58 s.", "BoltzTraP2, band interpolation and Boltzmann transport, 3 runs (6 atoms, 9 bands): from 6 s (75 irreducible k-points) to 6 s (440 irreducible k-points) on 4 vCPUs (Intel Xeon), summing to 18 s.", "Together these used 18 vCPU-minutes."]}}